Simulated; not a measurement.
{"formula": "C8H8N2O2", "space_group": "P-1", "property": "effective masses", "method": {"name": "r²SCAN+rVV10 without spin–orbit coupling or phonons, as the bare bands' conductivity masses, averaged over each edge's carriers at 300 K", "program": "The DFT code and BoltzTraP2 26.3.1"}, "notes": ["A carrier's mass is the harmonic mean over directions.", "The distance to the next band is the least at one k-point, among the states within 0.1 eV of the edge.", "Coordinates of k are in the reciprocal axes of the conventional cell.", "The remaining notes are on the crystal's structure and ground state.", "In a crystal of molecules, the gap in r²SCAN+rVV10 was typically 35 to 45% narrower than by G₀W₀ in our tests."], "structure": {"cell": {"a": 5.677, "b": 8.127, "c": 8.826, "alpha": 117.16, "beta": 105.72, "gamma": 88.99}, "sites": [["C", "2i", 0.0307, 0.2037, 0.4658], ["C", "2i", 0.0796, 0.5467, 0.2922], ["C", "2i", 0.1322, 0.6682, 0.4722], ["C", "2i", 0.1361, 0.4463, 0.8254], ["C", "2i", 0.2467, 0.1942, 0.5811], ["C", "2i", 0.2961, 0.3179, 0.7622], ["C", "2i", 0.313, 0.8543, 0.7878], ["C", "2i", 0.3491, 0.6866, 0.6235], ["H", "2i", 0.1764, 0.5414, 0.9665], ["H", "2i", 0.2031, 0.4464, 0.2417], ["H", "2i", 0.3097, 0.8229, 0.8949], ["H", "2i", 0.3511, 0.5605, 0.6387], ["H", "2i", 0.3714, 0.0949, 0.5333], ["H", "2i", 0.4508, 0.9734, 0.8401], ["H", "2i", 0.4623, 0.3108, 0.8536], ["H", "2i", 0.4764, 0.2895, 0.3976], ["O", "2i", 0.1206, 0.1401, 0.984], ["O", "2i", 0.2213, 0.9126, 0.2294], ["N", "2i", 0.0152, 0.9493, 0.1705], ["N", "2i", 0.0692, 0.9015, 0.72]], "relaxed_in": "r²SCAN+rVV10", "starting_structure": "a measured one from the Crystallography Open Database"}, "values": {"electron_mass_mₑ": 6.6, "electron_masses_by_direction_mₑ": {"at 18° from [011]": 3.3, "at 16° from [1−10]": 8.3, "at 25° from [110]": 35}, "electron_density_of_states_mass_mₑ": 7.9, "effective_density_of_conduction_states_at_300_K_per_cm3": 5.5e+20, "conduction_bottom_at": "zone-boundary point k = (0.5, 0, 0)", "distance_to_the_next_conduction_band_eV": 0.06, "hole_mass_mₑ": 17, "hole_masses_by_direction_mₑ": {"at 16° from the normal to the ab plane": 9.8, "at 14° from [11−1]": 21, "at 12° from [1−10]": 38}, "hole_density_of_states_mass_mₑ": 18, "effective_density_of_valence_states_at_300_K_per_cm3": 1.9e+21, "valence_top_at": "near k = (0.44, 0.39, −0.22)", "distance_to_the_next_valence_band_eV": 0.0}, "ground_state": {"method": "r²SCAN+rVV10", "program": "dft", "energy_above_hull_meV_per_atom": 374, "magnetic_order": "none"}, "notes_on_the_results": {"notes": ["The valence band comes within 0.02 eV of its top at the zone-boundary point k = (0.5, 0, 0) too."], "on_the_method": {"known_error": "We have no test on crystals of molecules or on bands as narrow as its electrons' and holes', whose masses depend strongly on the functional, and whose real carriers often hop as small polarons."}}, "run_times": {"this_property": ["r²SCAN+rVV10 single point with band energies, 6 runs (40 atoms, 36 k-points): from 7 s (bands at 1 k-point) to 65 s (bands at 320 k-points) on 16 vCPUs, summing to 2.7 min.", "BoltzTraP2, band interpolation and Boltzmann transport (40 atoms, 4 bands, 499 irreducible k-points): 5 s on 4 vCPUs (AMD EPYC).", "Together these used 44 vCPU-minutes."]}}